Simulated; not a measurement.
{"material": "amorphous SiO₂/largely crystalline HfO₂ with an oxide layer of 75% W and 25% Rb", "family": "dipole layers between amorphous silica and largely crystalline hafnia", "design": {"dopant": "W", "codopant": "Rb", "share": 25}, "added_cations_1e14_per_cm2": {"Rb": 1.81, "W": 5.44}, "method": "Learned potentials made this structure. NEP89 quenched the two films, and PET-MAD relaxed them, and then, with every mass set to 25 u, melted the middle of the stack at 5000 K, held it at 3200 K for 4.5 ps, cooled it to 1400 K in 9 ps and then to 100 K, and relaxed it. r²SCAN at 500 eV (PAW, Γ point, dipole correction) then relaxed it for up to 12 steps, towards 0.12 eV/Å. Atoms tagged 0 stayed where the potentials put them, and those tagged 2 moved as one body. The undoped stacks' and crystalline oxides' values were calculated beforehand in the DFT code, with the same PAW files. A threshold shift is the vacuum step of a blank, which is the same stack with a layer of HfO₂, less this stack's.", "check_against_measurements": "This method missed its check: for six elements, differences between mean shifts were 0.32 V off, where 0.25 was allowed and predicting no change gives 0.44. That supports a large change's direction, and not its size. The other quantities are unchecked. No measured shift was compared for Rb. No measured shift was compared for W.", "limits": "There is no silicon channel, gate metal or fixed charge, and the layer was put at the interface by hand. The potentials have no explicit long-range electrostatics. PET-MAD's energies favour large dipoles more than r²SCAN's do, so it probably exaggerates differences between layers. The slab's free faces can set its gap. The melt's height is fixed by an assumed volume for each oxide, which the added thickness mostly repeats.", "note": "This is one small glass. Its step scatters from glass to glass by 0.6 to 1.2 V, depending on the layer, so only the mean of many is a prediction. A state's shares are as the DFT code divides it among the atoms, and another division would give other shares.", "zero_of_the_shifts": "The blank only adds HfO₂ to HfO₂, which should shift nothing, yet its vacuum step lies 0.26 ± 0.05 V from that of the stack with no layer, for an unknown cause. So the zero of these shifts is unsure by about that much, and those from the blank were mostly more negative than the measured ones.", "threshold_shift_of_all_cells_V": {"mean": -0.943, "standard_error": 0.091, "cells": 125, "mean_from_the_stack_with_no_layer": -0.665}, "r2SCAN": {"vacuum_step_hafnia_less_silica_eV": -2.349, "slab_gap_eV": 1.78, "highest_filled_state_shares": {"O": 0.96, "Si": 0.04, "Hf": 0.0, "Rb": 0.0, "W": 0.0}, "lowest_empty_state_shares": {"O": 0.38, "Si": 0.0, "Hf": 0.03, "Rb": 0.0, "W": 0.58}, "threshold_shift_V": 1.204, "largest_force_left_eV_per_angstrom": 1.168, "dopants": {"Rb": {"effective_coordination_number": 6.99, "oxygen_bond_angstrom": 3.097, "share_of_its_oxygens_on_Si": 0.4, "share_of_its_oxygens_on_Hf": 0.2}, "W": {"effective_coordination_number": 4.45, "oxygen_bond_angstrom": 1.826, "share_of_its_oxygens_on_Si": 0.12, "share_of_its_oxygens_on_Hf": 0.42}}, "Si_O_Si_bridges": 47, "oxygens_on_one_Si": 3, "O_O_bonds": 0}, "structure_from_the_learned_potentials": {"cell_angstrom": [10.5, 10.5, 30.0], "elements": "O O O O O O O O O Si O O Si Si O Si Si Si O O O O O O O Si O O O O O Si O O O O O O O O O O Si Si Si O Si O O O Si O O O Si Si O O Si Si Si O Si O Si Si O O Si O Si Si O Hf O O Hf Hf Hf O O Hf Hf O O O O Hf O O O O Hf Hf Hf Hf Hf O O O O Hf Hf O O O Hf O Hf O O O Hf Hf O O Hf O O Hf O Hf O O O Hf Hf O O O O O O Hf O O O O O O O O O O O O O O O O O O O O Rb W W O Rb O W O O O W O O W O O W", "tags": "011011101101010001010010001001110010000111001101111111010001000001001111211122121221111211221111112221122222122211212222221212211111221222121111111111111111111111111111111", "positions_angstrom": [[2.528, 2.356, 7.642], [2.71, 8.177, 10.824], [8.276, 0.405, 9.857], [9.384, 2.866, 5.369], [2.623, 2.953, 11.999], [0.44, 4.717, 11.721], [10.332, 0.271, 11.186], [5.701, 1.542, 8.028], [4.049, 2.216, 9.957], [1.528, 8.003, 9.723], [9.777, 0.232, 5.639], [8.836, 6.451, 11.865], [1.121, 2.605, 8.416], [9.883, 1.067, 12.464], [4.651, 5.591, 5.1], [5.046, 5.304, 8.254], [5.757, 1.38, 6.415], [9.694, 9.912, 9.777], [10.267, 6.33, 7.455], [8.352, 1.589, 12.307], [6.161, 8.542, 7.757], [0.676, 4.146, 8.26], [4.514, 5.629, 15.052], [8.3, 8.687, 6.088], [2.06, 7.514, 8.24], [2.782, 2.344, 6.024], [3.042, 0.306, 11.296], [6.246, 7.569, 5.314], [6.214, 5.723, 7.222], [9.067, 8.648, 10.644], [0.793, 9.39, 9.554], [10.045, 5.818, 10.954], [2.756, 3.814, 5.336], [6.211, 10.37, 5.94], [6.595, 2.281, 10.473], [10.495, 1.789, 7.575], [9.468, 9.701, 8.094], [2.093, 6.323, 5.93], [4.251, 1.66, 5.802], [4.82, 9.251, 9.867], [1.409, 2.092, 9.916], [6.809, 7.527, 10.251], [6.706, 8.83, 6.26], [8.045, 3.649, 5.956], [3.768, 9.343, 11.114], [1.552, 4.31, 14.01], [3.29, 5.213, 5.918], [6.078, 10.056, 14.428], [0.263, 2.363, 12.744], [4.757, 6.662, 9.091], [2.758, 1.824, 10.791], [5.58, 4.071, 9.091], [6.35, 0.133, 11.828], [7.219, 8.32, 12.72], [1.117, 7.121, 6.969], [7.452, 1.055, 11.053], [1.428, 1.684, 5.375], [7.371, 4.934, 5.128], [9.78, 4.975, 8.221], [1.222, 3.607, 12.564], [6.162, 5.963, 5.617], [6.855, 2.518, 5.979], [9.676, 9.382, 6.523], [8.59, 4.231, 7.396], [10.389, 1.69, 5.943], [5.661, 8.015, 9.205], [3.717, 4.89, 7.448], [0.492, 8.458, 6.278], [7.972, 7.758, 11.347], [9.233, 5.158, 9.715], [5.491, 2.487, 9.325], [6.06, 9.469, 12.897], [3.552, 8.92, 24.9], [2.819, 1.262, 17.618], [0.062, 0.131, 21.241], [1.332, 5.705, 18.889], [1.803, 2.52, 24.47], [1.804, 7.769, 24.468], [0.017, 4.011, 19.219], [7.055, 6.48, 24.837], [5.737, 5.722, 19.218], [3.552, 5.105, 23.37], [5.303, 7.768, 24.469], [2.059, 5.559, 16.248], [1.547, 8.312, 18.57], [1.647, 2.652, 18.89], [7.151, 5.345, 21.321], [0.056, 10.355, 23.369], [6.572, 1.365, 16.138], [0.229, 7.849, 20.918], [0.051, 3.67, 24.894], [5.302, 9.235, 23.08], [1.744, 1.641, 20.749], [5.005, 1.651, 20.833], [5.254, 6.832, 20.74], [0.026, 9.39, 19.641], [7.086, 4.35, 19.575], [2.102, 7.9, 15.928], [0.054, 6.481, 24.836], [3.554, 1.23, 24.842], [1.804, 3.984, 23.078], [7.245, 9.288, 19.542], [3.514, 9.415, 19.452], [8.805, 9.239, 23.076], [1.805, 1.258, 22.888], [8.806, 6.51, 22.882], [8.803, 2.518, 24.463], [0.054, 8.922, 24.894], [8.656, 1.54, 20.723], [7.05, 3.668, 24.89], [5.3, 1.256, 22.882], [7.054, 1.229, 24.833], [8.912, 6.731, 20.769], [1.879, 6.42, 20.816], [5.303, 6.507, 22.885], [9.108, 1.382, 16.717], [5.301, 2.519, 24.464], [8.802, 3.987, 23.075], [8.809, 1.259, 22.88], [0.052, 5.104, 23.368], [1.806, 6.506, 22.885], [7.053, 10.352, 23.368], [9.495, 9.308, 16.164], [3.553, 3.671, 24.896], [1.769, 0.163, 19.26], [7.052, 5.104, 23.368], [3.553, 10.353, 23.374], [6.867, 2.655, 20.757], [3.424, 2.692, 21.089], [3.871, 6.71, 17.674], [3.584, 5.45, 21.255], [8.91, 8.164, 19.2], [1.806, 9.233, 23.076], [8.804, 7.771, 24.465], [3.287, 7.842, 20.652], [3.553, 6.479, 24.84], [0.053, 1.229, 24.84], [5.301, 3.985, 23.074], [7.164, 7.818, 20.967], [7.054, 8.92, 24.893], [7.009, 0.116, 21.096], [0.119, 5.25, 21.156], [10.403, 2.651, 20.778], [8.84, 5.355, 19.265], [6.525, 9.733, 17.494], [3.817, 9.716, 17.419], [0.609, 6.837, 10.353], [4.557, 8.976, 12.51], [8.663, 2.872, 18.799], [4.329, 1.053, 19.008], [6.209, 3.117, 18.128], [2.742, 2.987, 16.459], [4.929, 8.316, 15.622], [1.305, 0.271, 16.558], [7.698, 7.002, 15.561], [10.194, 0.32, 15.738], [7.569, 2.534, 17.063], [0.441, 2.297, 15.258], [5.126, 2.982, 13.984], [9.992, 0.202, 13.89], [1.244, 6.909, 17.36], [0.08, 4.128, 17.096], [3.598, 0.049, 21.219], [8.877, 0.17, 19.278], [3.769, 6.924, 15.957], [7.789, 3.872, 16.007], [4.162, 1.031, 15.948], [1.282, 3.744, 15.802], [10.109, 6.882, 16.947], [5.341, 8.621, 19.534], [5.324, 10.148, 16.208]]}, "structure_after_r2SCAN": {"cell_angstrom": [10.5, 10.5, 30.0], "elements": "O O O O O O O O O Si O O Si Si O Si Si Si O O O O O O O Si O O O O O Si O O O O O O O O O O Si Si Si O Si O O O Si O O O Si Si O O Si Si Si O Si O Si Si O O Si O Si Si O Hf O O Hf Hf Hf O O Hf Hf O O O O Hf O O O O Hf Hf Hf Hf Hf O O O O Hf Hf O O O Hf O Hf O O O Hf Hf O O Hf O O Hf O Hf O O O Hf Hf O O O O O O Hf O O O O O O O O O O O O O O O O O O O O Rb W W O Rb O W O O O W O O W O O W", "tags": "011011101101010001010010001001110010000111001101111111010001000001001111211122121221111211221111112221122222122211212222221212211111221222121111111111111111111111111111111", "positions_angstrom": [[2.528, 2.356, 7.642], [2.694, 8.1, 10.809], [8.062, 0.132, 9.88], [9.384, 2.866, 5.369], [2.488, 2.716, 12.123], [0.556, 4.767, 11.765], [10.269, 0.552, 10.926], [5.701, 1.542, 8.028], [4.057, 2.21, 10.036], [1.514, 7.977, 9.711], [9.777, 0.232, 5.639], [8.866, 6.383, 11.863], [1.121, 2.605, 8.416], [9.839, 1.042, 12.372], [4.651, 5.591, 5.1], [5.046, 5.304, 8.254], [5.757, 1.38, 6.415], [9.66, 9.891, 9.769], [10.267, 6.33, 7.455], [8.23, 1.298, 12.369], [6.161, 8.542, 7.757], [0.676, 4.146, 8.26], [5.166, 5.233, 15.188], [8.3, 8.687, 6.088], [2.06, 7.514, 8.24], [2.782, 2.344, 6.024], [3.019, 0.21, 11.256], [6.246, 7.569, 5.314], [6.214, 5.723, 7.222], [9.207, 8.659, 10.82], [0.765, 9.356, 9.594], [10.085, 5.764, 10.948], [2.756, 3.814, 5.336], [6.211, 10.37, 5.94], [6.595, 2.205, 10.482], [10.495, 1.789, 7.575], [9.468, 9.701, 8.094], [2.093, 6.323, 5.93], [4.251, 1.66, 5.802], [4.848, 9.191, 9.892], [1.437, 2.126, 9.91], [6.959, 7.527, 10.12], [6.706, 8.83, 6.26], [8.045, 3.649, 5.956], [3.756, 9.254, 11.099], [1.508, 4.153, 14.078], [3.29, 5.213, 5.918], [6.04, 9.775, 14.414], [-0.088, 2.505, 12.728], [4.794, 6.638, 9.135], [2.745, 1.751, 10.804], [5.576, 4.051, 9.086], [6.154, 0.095, 11.881], [7.197, 8.233, 12.623], [1.117, 7.121, 6.969], [7.328, 0.896, 11.06], [1.428, 1.684, 5.375], [7.371, 4.934, 5.128], [9.78, 4.975, 8.221], [1.144, 3.525, 12.602], [6.162, 5.963, 5.617], [6.855, 2.518, 5.979], [9.676, 9.382, 6.523], [8.59, 4.231, 7.396], [10.389, 1.69, 5.943], [5.699, 7.99, 9.194], [3.717, 4.89, 7.448], [0.492, 8.458, 6.278], [8.037, 7.706, 11.304], [9.256, 5.081, 9.736], [5.48, 2.469, 9.341], [6.006, 9.315, 12.849], [4.104, 8.147, 24.769], [3.326, 0.726, 17.495], [0.67, -0.639, 21.119], [1.813, 5.075, 18.78], [2.355, 1.746, 24.338], [2.356, 6.995, 24.336], [0.579, 3.298, 19.165], [7.607, 5.706, 24.705], [6.224, 4.96, 19.124], [4.104, 4.331, 23.238], [5.855, 6.994, 24.337], [2.695, 4.783, 16.335], [2.132, 7.69, 18.38], [2.269, 2.029, 18.81], [7.786, 4.513, 21.173], [0.609, 9.581, 23.238], [7.545, 0.631, 15.852], [0.774, 7.1, 20.784], [0.603, 2.896, 24.762], [5.854, 8.461, 22.949], [2.322, 0.871, 20.639], [5.526, 0.867, 20.723], [5.728, 6.124, 20.597], [0.584, 8.649, 19.511], [7.625, 3.622, 19.377], [2.9, 7.181, 15.686], [0.606, 5.707, 24.705], [4.106, 0.456, 24.711], [2.356, 3.21, 22.947], [7.796, 8.56, 19.487], [4.028, 8.693, 19.216], [9.357, 8.465, 22.945], [2.357, 0.484, 22.757], [9.358, 5.736, 22.75], [9.355, 1.744, 24.331], [0.606, 8.148, 24.762], [9.202, 0.815, 20.587], [7.602, 2.895, 24.758], [5.852, 0.482, 22.751], [7.606, 0.455, 24.702], [9.434, 5.965, 20.632], [2.416, 5.723, 20.692], [5.855, 5.733, 22.753], [9.992, 0.605, 16.666], [5.853, 1.745, 24.332], [9.354, 3.213, 22.943], [9.361, 0.485, 22.749], [0.605, 4.33, 23.236], [2.358, 5.732, 22.753], [7.605, 9.579, 23.236], [10.402, 8.658, 15.586], [4.105, 2.898, 24.764], [2.276, -0.496, 19.046], [7.604, 4.33, 23.236], [4.105, 9.58, 23.242], [7.36, 1.873, 20.455], [3.988, 1.946, 21.023], [4.344, 6.328, 17.771], [4.123, 4.742, 21.12], [9.451, 7.43, 19.097], [2.358, 8.459, 22.945], [9.356, 6.997, 24.333], [3.796, 7.154, 20.501], [4.105, 5.705, 24.708], [0.606, 0.456, 24.708], [5.853, 3.212, 22.942], [7.672, 7.026, 20.85], [7.606, 8.146, 24.762], [7.582, -0.626, 21.026], [0.662, 4.491, 21.024], [10.977, 1.883, 20.674], [9.375, 4.625, 19.096], [7.139, 9.374, 17.625], [4.41, 9.118, 17.133], [0.588, 6.795, 10.286], [4.507, 8.815, 12.496], [9.308, 2.122, 18.689], [4.79, 0.301, 18.947], [7.021, 2.584, 17.646], [3.19, 2.311, 16.169], [6.04, 7.761, 15.792], [2.107, -0.239, 16.086], [8.648, 6.49, 14.834], [10.926, -0.214, 15.361], [8.452, 1.858, 16.81], [1.028, 1.754, 14.904], [5.883, 2.526, 14.073], [10.258, 0.002, 13.603], [1.943, 6.208, 17.199], [0.56, 3.327, 17.035], [4.071, -0.718, 21.084], [9.446, -0.569, 19.2], [4.633, 6.636, 16.055], [8.774, 3.062, 15.636], [5.137, 0.828, 16.42], [1.708, 3.193, 15.684], [10.83, 6.195, 16.678], [5.872, 7.941, 19.416], [6.015, 9.767, 16.272]]}, "run_times": ["melt and quench of 2 cells with the learned potential PET-MAD, 64 runs (171 atoms): 2,789 to 5,677 s each on 4 vCPUs (AMD EPYC, Intel Xeon).", "r²SCAN relaxation, 128 runs (171 atoms): 146 to 1,477 s each on 16 vCPUs (AMD EPYC, Intel Xeon).", "HSE06 single point, 4 runs (171 atoms): 483 to 1,180 s each on 16 vCPUs (AMD EPYC, Intel Xeon)."]}